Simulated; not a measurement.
{"formula": "NaLa2BiO6", "space_group": "P2_1/c", "property": "band gap", "method": {"name": "HSE06, without phonons or spin–orbit coupling, but for the values that name the coupling", "program": "dft", "known_error": "In our tests on 150 semiconductors to which it gave 1 to 4 eV, HSE06 missed the measured gap by 0.3 eV on average, and was up to about 1 eV too narrow in ionic ones."}, "notes": ["The change that spin–orbit coupling makes to the gap is from HSE06 made self-consistent with it.", "Coordinates of k are in the reciprocal axes of the conventional cell."], "values": {"band_gap_eV": 3.95, "gap_type": "indirect", "valence_top_at": "zone-boundary point k = (0, 0.5, 0.5)", "conduction_bottom_at": "Γ", "least_direct_gap_eV": 4.12, "least_direct_gap_at": "Γ", "band_gap_with_spin_orbit_eV": 3.98, "least_direct_gap_with_spin_orbit_eV": 4.14}, "structure": {"cell": {"a": 5.774, "b": 6.088, "c": 10.053, "beta": 123.84}, "sites": [["Na", "2a", 0, 0, 0], ["La", "4e", 0.2261, 0.0606, 0.7467], ["Bi", "2d", 0.5, 0, 0.5], ["O", "4e", 0.1486, 0.1805, 0.4435], ["O", "4e", 0.2508, 0.7136, 0.4253], ["O", "4e", 0.3931, 0.0592, 0.2657]], "relaxed_in": "r²SCAN", "starting_structure": "a calculated one from the Alexandria database"}, "ground_state": {"method": "r²SCAN", "program": "dft", "energy_above_hull_meV_per_atom": 20, "band_gap_eV": 2.92, "band_gap_with_spin_orbit_eV": 2.95, "magnetic_order": "none"}, "run_times": {"this_property": ["HSE06 single point with band energies, 2 runs (20 atoms): 25 s (18 k-points, bands at 2 k-points) and 41 s (36 k-points, bands at 8 k-points) on 16 vCPUs (Intel Xeon).", "HSE06+SOC single point with band energies (20 atoms, 18 k-points, bands at 2 k-points): 79 s on 32 vCPUs (Intel Xeon).", "Together these used 60 vCPU-minutes."]}}